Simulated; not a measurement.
{"formula": "MnAl", "space_group": "R-3m", "property": "altermagnetism and spin splitting", "method": {"name": "r²SCAN", "program": "dft", "known_error": "Its classing of a given order agreed with a second analysis for all 137 antiferromagnets in our tests, so it is as sure as the calculated order and structure."}, "notes": ["The remaining notes are on the crystal's structure and ground state.", "r²SCAN can give a metal moments that are too large, or that the real one lacks, and can choose the wrong order.", "r²SCAN's large moments on Mn made several metals' volumes over 5% too large in our tests."], "caution": "The crystal's structure or ground state is in some doubt; see the notes after the results.", "structure": {"cell": {"a": 12.645, "c": 7.948}, "sites": [["Mn", "3a", 0, 0, 0], ["Mn", "18h", 0.0745, 0.9255, 0.2431], ["Mn", "18h", 0.118, 0.882, 0.5648], ["Al", "3b", 0, 0, 0.5], ["Al", "18f", 0.3765, 0, 0], ["Al", "18h", 0.1154, 0.8846, 0.9209]], "relaxed_in": "r²SCAN", "starting_structure": "a guess, made by putting other elements into another crystal's structure, and relaxing or resizing it with learned potentials"}, "values": {"is_altermagnet": false, "largest_spin_moment_within_a_sphere_μB": 3.2}, "measured": ["Measured on MnAl (τ, P4/mmm): ordered moment 1.94 μB (for Mn)."], "ground_state": {"method": "r²SCAN", "program": "dft", "energy_above_hull_meV_per_atom": 92, "magnetic_order": "antiferromagnetic"}, "notes_on_the_results": {"notes": ["In the calculated order, spins are parallel out to 2.82 Å, and opposed in 2/3 of the Mn2–Mn3 pairs at 3.28 Å and in none of the Mn2–Mn2 pairs at 4.19 Å. An element's sites are numbered as they come in the structure. The real crystal's pattern can be another.", "It isn't an altermagnet, since a translation takes one spin's atoms to the other's, which makes the two spins' bands the same at every k-point. None of the orders that were searched is one.", "The remaining notes are on the crystal's structure and ground state.", "The crystal lies 92 meV per atom above another structure of this formula, one from the Materials Project in space group P4/mmm.", "A non-collinear magnetic order, of which none was calculated, is likely to be lower.", "In its magnetic order, a distortion shifts atoms by up to 0.02 Å, which is averaged out in the structure that is given."]}}